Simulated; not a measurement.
{"formula": "NaBaPdH3", "space_group": "P6_3/mmc", "property": "self-trapping of a carrier as a small polaron", "of": {"carrier": "electron"}, "method": {"name": "r²SCAN supercell at one k-point, searched from several distortions in PBEsol, with the carrier's self-interaction avoided by taking its energy from an orbital of the distorted, neutral cell and its forces from a run with a twentieth of it", "program": "VASP 6.6.1, with our DFT code for the permittivities", "known_error": "In 34 cases in oxides and halides, of which only three were free holes, it agreed with measurement on whether a carrier traps itself."}, "notes": ["A starting distortion around a single atom was calculated for Ba and Pd, and for no other element.", "The remaining notes are on the crystal's structure and ground state.", "The gap in r²SCAN is typically 20 to 30% too narrow, by our tests."], "values": {"trapping_energy_eV": 0.0}, "structure": {"cell": {"a": 6.066, "c": 6.055}, "sites": [["Na", "2a", 0, 0, 0], ["Ba", "2c", "1/3", "2/3", 0.25], ["Pd", "2d", "1/3", "2/3", 0.75], ["H", "6h", 0.8312, 0.6624, 0.25]], "relaxed_in": "r²SCAN", "starting_structure": "a calculated one from the Materials Project"}, "ground_state": {"method": "r²SCAN", "program": "our DFT code", "energy_above_hull_meV_per_atom": 0, "magnetic_order": "none"}, "notes_on_the_results": {"notes": ["The supercell has 72 atoms, and its images lie 10.5 Å apart. In that cell, at one mean-value k-point, away from Γ, VASP relaxed two starting distortions with PBEsol, in which none bound the electron, and then the likeliest of them with r²SCAN. In r²SCAN, at that k-point, the undistorted cell's lowest empty orbital is 46% on Pd, 46% on Ba and 6% on Na, counting only what lies within spheres about the atoms, which would miss much of it if it is s-like.", "No self-trapped electron was found. From the likeliest starting structure it spread too far to count as localised in both functionals, even when the forces that it exerts on the atoms were artificially increased. So the trapping energy is given as 0. A large polaron, wider than the cell, isn't ruled out."]}, "run_times": {"this_property": ["Our DFT code, r²SCAN single point (12 atoms, 4×4×4 k-mesh): 6 s on 4 vCPUs (AMD EPYC).", "Our DFT code, r²SCAN DFPT Γ-point phonons, permittivity and Born charges with their ground state (12 atoms, 5×5×5 k-mesh, further k-points of its own for the field's response): 33 s on 16 vCPUs (AMD EPYC).", "Our DFT code, r²SCAN DFPT Γ-point phonons with their ground state (12 atoms, 7×7×7 k-mesh): 29 s on 16 vCPUs (AMD EPYC)."]}}